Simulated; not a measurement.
{"formula": "BiScCr2O6", "space_group": "R3", "property": "infrared spectrum", "method": {"name": "r²SCAN+U (U = 1 eV on Cr), from the harmonic vibrations at Γ and the Born charges, with those charges from Berry phases, and with the electronic permittivity in HSE06", "program": "dft", "known_error": "In our tests of r²SCAN on 200 measured infrared and Raman lines of 41 crystals, half of the frequencies were within 1.6% and nine in ten within 7%, soft ones worst, but no intensity was compared with a measurement; none of those tests was on a magnet."}, "notes": ["In our tests HSE06's electronic permittivity was 5% below the measured one in MnO, and 7 to 25% below PBEsol+U's in four oxides.", "By symmetry, the optical modes are 9A + 9E, seen in both Raman and infrared spectra.", "Only a few kinds of bond are examined in naming a mode's motion, so it may also stretch others.", "The lines are at their harmonic, transverse frequencies. Stability away from Γ wasn't calculated. Intensities are areas, averaged over directions and for a mole of the formula as it's written. A relative one has the largest as 100. Brackets give the direction of the field that is absorbed. Only the main shares of the kinetic energy are given.", "r²SCAN can greatly overstate the polar distortion of a salt of Pb or Bi, and the frequencies and the static permittivity may then be well off.", "The values leave out spin–orbit coupling.", "The remaining notes are on the crystal's structure and ground state.", "In our tests on oxides, the gap in r²SCAN with a U missed measured ones by 0.5 eV on average, and was about as often too wide as too narrow.", "With spin–orbit coupling a gap in r²SCAN+U is usually too narrow, so it needn't be nearer the real one than the gap without.", "r²SCAN+U can choose the wrong magnetic order, or give one to a crystal that really has none."], "values": {"infrared_active_lines": 18, "strongest_line_cm-1": 407, "its_intensity_km_per_mol": 3017, "total_intensity_km_per_mol": 10608, "highest_polar_longitudinal_frequency_cm-1": 707, "lines": [{"frequency_cm-1": 127, "symmetry": "A (∥ c)", "relative_intensity": 7, "raman_active": true, "kinetic_energy": "Bi 52%, O 20%, Cr 20%"}, {"frequency_cm-1": 130, "symmetry": "E (⊥ c)", "relative_intensity": 22, "raman_active": true, "kinetic_energy": "Bi 49%, O 25%, Cr 17%"}, {"frequency_cm-1": 253, "symmetry": "A (∥ c)", "relative_intensity": 13, "raman_active": true, "kinetic_energy": "Sc 64%, Cr 27%"}, {"frequency_cm-1": 261, "symmetry": "E (⊥ c)", "relative_intensity": 20, "raman_active": true, "kinetic_energy": "O 47%, Sc 34%, Cr 16%"}, {"frequency_cm-1": 278, "symmetry": "E (⊥ c)", "relative_intensity": 3, "raman_active": true, "kinetic_energy": "O 52%, Sc 34%"}, {"frequency_cm-1": 321, "symmetry": "A (∥ c)", "relative_intensity": 21, "raman_active": true, "kinetic_energy": "O 82%, Cr 17%"}, {"frequency_cm-1": 332, "symmetry": "E (⊥ c)", "relative_intensity": 15, "raman_active": true, "kinetic_energy": "O 83%, Cr 17%"}, {"frequency_cm-1": 360, "symmetry": "E (⊥ c)", "relative_intensity": 12, "raman_active": true, "kinetic_energy": "Cr 75%"}, {"frequency_cm-1": 365, "symmetry": "A (∥ c)", "relative_intensity": 2, "raman_active": true, "kinetic_energy": "O 83%, Cr 17%"}, {"frequency_cm-1": 379, "symmetry": "A (∥ c)", "relative_intensity": 4, "raman_active": true, "kinetic_energy": "Cr 65%, O 25%"}, {"frequency_cm-1": 399, "symmetry": "A (∥ c)", "relative_intensity": 30, "raman_active": true, "kinetic_energy": "O 72%, Cr 20%"}, {"frequency_cm-1": 407, "symmetry": "E (⊥ c)", "relative_intensity": 100, "raman_active": true, "kinetic_energy": "O 76%, Cr 24%"}, {"frequency_cm-1": 452, "symmetry": "E (⊥ c)", "relative_intensity": 17, "raman_active": true, "kinetic_energy": "O 93%"}, {"frequency_cm-1": 488, "symmetry": "A (∥ c)", "relative_intensity": 21, "raman_active": true, "kinetic_energy": "O 91%", "motion": "stretches Cr–O"}, {"frequency_cm-1": 521, "symmetry": "E (⊥ c)", "relative_intensity": 31, "raman_active": true, "kinetic_energy": "O 94%", "motion": "stretches Cr–O"}, {"frequency_cm-1": 553, "symmetry": "A (∥ c)", "relative_intensity": 9, "raman_active": true, "kinetic_energy": "O 98%", "motion": "stretches Cr–O"}, {"frequency_cm-1": 556, "symmetry": "E (⊥ c)", "relative_intensity": 22, "raman_active": true, "kinetic_energy": "O 96%", "motion": "stretches Cr–O"}, {"frequency_cm-1": 686, "symmetry": "A (∥ c)", "relative_intensity": 2, "raman_active": true, "kinetic_energy": "O 99%", "motion": "stretches Cr–O"}]}, "structure": {"cell": {"a": 5.352, "c": 13.627}, "sites": [["Bi", "3a", 0, 0, 0], ["Sc", "3a", 0, 0, 0.4844], ["Cr", "3a", 0, 0, 0.2731], ["Cr", "3a", 0, 0, 0.7761], ["O", "9b", 0.0139, 0.6294, 0.5331], ["O", "9b", 0.0201, 0.4318, 0.0361]], "relaxed_in": "r²SCAN+U (U = 1 eV on Cr)", "starting_structure": "a calculated one from the Alexandria database"}, "ground_state": {"method": "r²SCAN+U", "program": "dft", "energy_above_hull_meV_per_atom": 71, "magnetic_order": "antiferromagnetic"}, "notes_on_the_results": {"notes": ["The Born charges, as means over directions and each element's atoms, are 4.87 for Bi, 3.93 for Sc, 3.39 for Cr and −2.60 for O. A line's dipole needn't follow from the mean Born charges, since their principal values run from −3.36 to −1.56 for O."]}, "run_times": {"this_property": ["r²SCAN+U finite-difference Γ-point phonons with their ground state (20 atoms, 64 k-points, spin-polarised): 7.3 min on 16 vCPUs (Intel Xeon).", "r²SCAN+U single point with Berry-phase polarisation, 21 runs (20 atoms, 6×6×6 k-mesh, spin-polarised): 23 s to 1.9 min each on 16 vCPUs, summing to 27 min.", "HSE06 single point (20 atoms, 25 k-points, spin-polarised): 34 s on 16 vCPUs (Intel Xeon).", "HSE06 DFPT permittivity and Born charges with their ground state (20 atoms, 25 k-points, further k-points of its own for the field's response, spin-polarised): 4.5 min on 32 vCPUs (Intel Xeon).", "Together these used 12 vCPU-hours."]}}